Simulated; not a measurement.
{"material": "ScGa₂ on N-terminated diamond(001)", "family": "contacts to diamond", "design": {"semiconductor": "diamond", "face": "(001)", "contact": "ScGa2", "termination": "N"}, "name": "ScGa₂ on N-terminated diamond(001)", "semiconductor": "diamond", "semiconductor_face": "(001)", "contact": "ScGa2", "contact_structure": "relaxed from COD 1523235", "contact_space_group": "Imma", "spin": "none, so any magnetic order is left out", "terminating_element": "N", "segregated_element": null, "method": "Periodic cells of alternating semiconductor and contact, each with two interfaces and its own orientation of the contact, which takes the strain. The learned potential PET-MAD chose each cell's endings and arrangement. Our DFT code then relaxed all but the semiconductor's middle in r²SCAN (PAW, 480 eV). A barrier joins r²SCAN's Fermi level to the bulk's HSE06 band edges through the electrostatic potential in that middle, with spin–orbit coupling in the valence edge. It and the interface energy are means of the cell's two interfaces. The interface energy is against the bulk semiconductor and the strained contact, whose strain energy is the learned potential's, at the chemical potentials given, which are in the middle of any range that is left free, and against the pure element for any added atoms. That with no reservoir has each cell at the potentials that favour it least, of those that the two crystals allow. A relaxation has settled once its forces are under 0.12 eV/Å and the next step promises under 0.03 eV, or once they are under 0.35 eV/Å and two steps have gained under 0.03 eV.", "check_against_measurements": {"summary": "This method failed its comparison with measurements on such contacts. Against published hole barriers of 38 contacts on bare or terminated diamond, it was 0.62 eV off (root mean square), and 0.31 eV too high on average. The difference between two contacts or terminations was 0.66 eV off, which ties with the 0.67 eV of predicting none. Compounds and interface energies are unchecked. That comparison came before terminated faces were made to keep their order, and a rerun of most of those cases was no better. The calculated gap is 5.30 eV, against a measured 5.47 (as quoted by Baumann and Nemanich, Journal of Applied Physics 83, 2072, 1998). So these values are this method's, and aren't known to be a real contact's.", "properties": {}}, "notes": ["every interface is clean and at 0 K; the search lets the outer 3 to 4 Å of each crystal mix, which for a reactive metal can take up most or all of the contact, as that may be only 11 Å thick", "the search is short and can miss the lowest arrangement, and the barriers have no image lowering or band bending", "the k-mesh is shifted to leave out the zone's centre, so states at a band's very edge aren't sampled; a negative barrier means that the Fermi level lies in the band, and its size is rough", "VASP supplied the band edges' small steps from the k-mesh to the true extrema, and the spin–orbit shift", "each face has one terminating atom for each of its outer atoms, and the search favoured arrangements that keep that layer on it under the contact"], "electron_barrier_eV": 3.37, "hole_barrier_eV": 1.93, "hse06_band_gap_eV": 5.3, "interface_energy_J_per_m2": 2.19, "interface_energy_with_no_reservoir_J_per_m2": 2.4, "values_are": "means over the cells", "cells_without_a_result": 0, "barrier_standard_error_eV": 0.15, "barrier_standard_error_is": "from the difference between a cell's two interfaces", "chemical_potentials_against_the_elements_eV": {"C": 0.0, "Sc": -0.96, "Ga": -0.48}, "cells": [{"contact_face": "(121)", "contact_strains_percent": [3.4, -1.2], "area_angstrom2": 44.4, "formula": "C126Ga22N14Sc12", "electron_barrier_eV": 3.23, "hole_barrier_eV": 2.07, "interface_energy_J_per_m2": 1.99, "k_mesh": [6, 4, 1], "largest_force_eV_per_angstrom": 0.336, "relaxation_settled": true, "thickest_mixed_layer_angstrom": 0.0, "contact_atoms": 34, "contact_atoms_over_3.6_angstrom_from_the_semiconductors": 24, "structure_from_the_learned_potential": {"lattice_angstrom": [[-5.035, -2.518, 0.0], [2.518, -7.553, 0.0], [-1.914, 0.446, 31.821]], "species": ["Ga", "Sc", "Sc", "Ga", "Ga", "Ga", "Ga", "Ga", "Sc", "Sc", "N", "N", "N", "N", "N", "N", "N", "C", "C", "C", "C", "C", "C", "C", "C", "C", "C", "C", "C", "C", "C", "C", "C", "C", "C", "C", "C", "C", "C", "C", "C", "C", "C", "C", "C", "C", "C", "C", "C", "C", "C", "C", "C", "C", "C", "C", "C", "C", "C", "C", "C", "C", "C", "C", "C", "C", "C", "C", "C", "C", "C", "C", "C", "C", "C", "C", "C", "C", "C", "C", "C", "C", "C", "C", "C", "C", "C", "C", "C", "C", "C", "C", "C", "C", "C", "C", "C", "C", "C", "C", "C", "C", "C", "C", "C", "C", "C", "C", "C", "C", "C", "C", "C", "C", "C", "C", "C", "C", "C", "C", "C", "C", "C", "C", "C", "C", "C", "C", "C", "C", "C", "C", "C", "C", "C", "C", "C", "C", "C", "C", "C", "C", "C", "N", "N", "N", "N", "N", "N", "N", "Sc", "Sc", "Ga", "Ga", "Ga", "Ga", "Ga", "Sc", "Sc", "Ga", "Ga", "Ga", "Ga", "Sc", "Sc", "Ga", "Ga", "Ga", "Ga", "Sc", "Sc", "Ga", "Ga", "Ga"], "cartesian_positions_angstrom": [[0.813, -3.262, -12.041], [-0.248, -5.847, -11.935], [-0.054, -0.461, -11.813], [-1.856, -3.364, -11.381], [-2.502, -7.565, -11.314], [1.317, -6.364, -9.551], [-3.969, -3.711, -9.528], [-1.306, -6.309, -9.481], [-2.414, -1.348, -9.297], [-0.023, -3.748, -9.234], [1.252, -5.048, -7.99], [-3.804, -5.034, -7.984], [-1.226, -7.577, -7.976], [-1.269, -5.02, -7.976], [1.258, -7.583, -7.955], [-3.74, -2.51, -7.949], [-1.257, -2.527, -7.938], [-2.512, -7.562, -7.162], [-2.527, -5.03, -7.166], [-5.023, -2.516, -7.14], [0.001, -5.059, -7.113], [-0.016, -2.499, -7.107], [0.002, -7.541, -7.1], [-2.502, -2.537, -7.098], [-2.522, -6.297, -6.256], [-2.515, -8.81, -6.242], [0.001, -3.781, -6.215], [-2.526, -3.792, -6.225], [-0.002, -6.295, -6.214], [-0.005, -1.25, -6.218], [-2.512, -1.26, -6.203], [1.265, -6.285, -5.345], [-1.269, -6.294, -5.347], [-1.263, -8.813, -5.344], [-3.778, -3.78, -5.341], [-3.771, -6.299, -5.345], [-1.264, -3.786, -5.339], [-1.259, -1.253, -5.324], [-3.777, -5.036, -4.453], [-1.259, -2.522, -4.445], [1.264, -7.543, -4.446], [-3.777, -2.522, -4.449], [1.266, -5.036, -4.446], [-1.269, -7.554, -4.454], [-1.262, -5.04, -4.449], [-2.518, -5.036, -3.561], [-2.518, -2.518, -3.561], [0.0, -7.553, -3.561], [0.0, -5.036, -3.561], [0.0, -2.518, -3.561], [0.0, 0.0, -3.561], [-2.518, -7.553, -3.561], [-2.518, -3.777, -2.67], [-2.518, -1.259, -2.67], [0.0, -6.294, -2.67], [0.0, -3.777, -2.67], [0.0, -1.259, -2.67], [-2.518, -8.812, -2.67], [-2.518, -6.294, -2.67], [-1.259, -6.294, -1.78], [-1.259, -3.777, -1.78], [-1.259, -1.259, -1.78], [1.259, -6.294, -1.78], [1.259, -3.777, -1.78], [-3.777, -3.777, -1.78], [-1.259, -8.812, -1.78], [-1.259, -5.036, -0.89], [-1.259, -2.518, -0.89], [1.259, -7.553, -0.89], [1.259, -5.036, -0.89], [-3.777, -5.036, -0.89], [-3.777, -2.518, -0.89], [-1.259, -7.553, -0.89], [0.0, -7.553, 0.0], [0.0, -5.036, 0.0], [0.0, -2.518, 0.0], [0.0, 0.0, 0.0], [-2.518, -7.553, 0.0], [-2.518, -5.036, 0.0], [-2.518, -2.518, 0.0], [0.0, -6.294, 0.89], [0.0, -3.777, 0.89], [0.0, -1.259, 0.89], [-2.518, -8.812, 0.89], [-2.518, -6.294, 0.89], [-2.518, -3.777, 0.89], [-2.518, -1.259, 0.89], [-1.259, -1.259, 1.78], [1.259, -6.294, 1.78], [1.259, -3.777, 1.78], [-3.777, -3.777, 1.78], [-1.259, -8.812, 1.78], [-1.259, -6.294, 1.78], [-1.259, -3.777, 1.78], [1.259, -7.553, 2.67], [1.259, -5.036, 2.67], [-3.777, -5.036, 2.67], [-3.777, -2.518, 2.67], [-1.259, -7.553, 2.67], [-1.259, -5.036, 2.67], [-1.259, -2.518, 2.67], [0.0, -2.518, 3.561], [0.0, 0.0, 3.561], [-2.518, -7.553, 3.561], [-2.518, -5.036, 3.561], [-2.518, -2.518, 3.561], [0.0, -7.553, 3.561], [0.0, -5.036, 3.561], [0.002, -3.781, 4.447], [-0.003, -1.258, 4.451], [-0.001, -6.294, 4.449], [-2.521, -8.811, 4.45], [-2.522, -3.777, 4.448], [-2.517, -6.3, 4.448], [-0.005, -8.809, 4.45], [1.259, -3.778, 5.332], [-1.257, -6.289, 5.339], [-1.262, -8.806, 5.342], [-1.258, -3.775, 5.331], [-1.264, -1.251, 5.341], [-3.78, -3.772, 5.333], [1.253, -6.286, 5.341], [-3.779, -5.036, 6.213], [-3.779, -2.514, 6.224], [1.251, -5.031, 6.23], [-1.262, -2.517, 6.224], [-1.26, -5.031, 6.228], [-1.263, -7.546, 6.234], [1.254, -7.545, 6.239], [-2.525, -7.546, 7.107], [-2.523, -5.022, 7.093], [-0.001, -2.528, 7.103], [-2.518, -2.496, 7.111], [-2.522, -10.064, 7.112], [-0.004, -5.036, 7.128], [-0.003, -7.541, 7.144], [-2.538, -3.747, 7.984], [-2.526, -6.296, 7.986], [0.012, -1.284, 7.994], [-2.517, -8.782, 8.003], [-0.014, -3.773, 8.024], [-0.004, -6.279, 8.051], [-2.513, -1.262, 8.041], [-3.782, -3.767, 8.817], [-1.3, -3.776, 8.831], [-3.779, -6.262, 8.842], [-1.294, -6.259, 8.854], [-1.242, -1.254, 8.867], [-1.244, -8.823, 8.861], [1.264, -6.282, 8.876], [-5.007, -2.546, 10.122], [-2.612, -4.94, 10.182], [-1.21, -7.535, 10.359], [-1.057, -2.582, 10.41], [1.198, -4.962, 10.433], [-0.002, -6.288, 12.196], [-3.154, -2.917, 12.252], [0.053, -3.325, 12.693], [-2.255, -8.005, 12.816], [-0.797, -0.526, 12.919], [-2.17, -5.113, 13.252], [-2.38, -1.784, 14.433], [-3.438, -6.429, 15.024], [0.147, -6.456, 14.988], [-4.578, -3.756, 15.364], [-1.07, -3.766, 15.325], [-1.995, -8.398, 15.68], [-2.431, -5.014, 17.02], [1.678, -7.129, 17.378], [-2.359, -2.102, 17.339], [0.469, -4.434, 17.712], [-0.989, -6.979, 17.678], [-4.555, -4.068, 18.27], [-2.264, -8.292, 19.447]]}, "structure_relaxed_in_r2scan": {"lattice_angstrom": [[-5.035, -2.518, 0.0], [2.518, -7.553, 0.0], [-1.893, 0.352, 31.789]], "species": ["Ga", "Sc", "Sc", "Ga", "Ga", "Ga", "Ga", "Ga", "Sc", "Sc", "N", "N", "N", "N", "N", "N", "N", "C", "C", "C", "C", "C", "C", "C", "C", "C", "C", "C", "C", "C", "C", "C", "C", "C", "C", "C", "C", "C", "C", "C", "C", "C", "C", "C", "C", "C", "C", "C", "C", "C", "C", "C", "C", "C", "C", "C", "C", "C", "C", "C", "C", "C", "C", "C", "C", "C", "C", "C", "C", "C", "C", "C", "C", "C", "C", "C", "C", "C", "C", "C", "C", "C", "C", "C", "C", "C", "C", "C", "C", "C", "C", "C", "C", "C", "C", "C", "C", "C", "C", "C", "C", "C", "C", "C", "C", "C", "C", "C", "C", "C", "C", "C", "C", "C", "C", "C", "C", "C", "C", "C", "C", "C", "C", "C", "C", "C", "C", "C", "C", "C", "C", "C", "C", "C", "C", "C", "C", "C", "C", "C", "C", "C", "C", "N", "N", "N", "N", "N", "N", "N", "Sc", "Sc", "Ga", "Ga", "Ga", "Ga", "Ga", "Sc", "Sc", "Ga", "Ga", "Ga", "Ga", "Sc", "Sc", "Ga", "Ga", "Ga", "Ga", "Sc", "Sc", "Ga", "Ga", "Ga"], "cartesian_positions_angstrom": [[0.806, -3.157, -11.962], [-0.282, -5.774, -11.984], [-0.112, -0.406, -11.81], [-1.864, -3.302, -11.392], [-2.549, -7.525, -11.3], [1.325, -6.352, -9.561], [-3.913, -3.747, -9.566], [-1.312, -6.286, -9.507], [-2.451, -1.311, -9.284], [-0.047, -3.751, -9.232], [1.251, -5.031, -7.989], [-3.798, -5.032, -7.982], [-1.227, -7.56, -7.977], [-1.263, -5.023, -7.961], [1.253, -7.576, -7.956], [-3.732, -2.514, -7.965], [-1.259, -2.516, -7.941], [-2.512, -7.557, -7.162], [-2.525, -5.034, -7.152], [-5.02, -2.518, -7.147], [0.007, -5.06, -7.112], [-0.009, -2.489, -7.111], [0.006, -7.532, -7.103], [-2.503, -2.539, -7.098], [-2.513, -6.297, -6.251], [-2.513, -8.811, -6.248], [0.006, -3.777, -6.223], [-2.521, -3.79, -6.226], [0.003, -6.294, -6.214], [-0.001, -1.25, -6.229], [-2.516, -1.253, -6.212], [1.264, -6.293, -5.342], [-1.256, -6.29, -5.34], [-1.26, -8.805, -5.339], [-3.779, -3.779, -5.342], [-3.767, -6.301, -5.345], [-1.257, -3.784, -5.34], [-1.256, -1.251, -5.335], [-3.776, -5.039, -4.452], [-1.258, -2.518, -4.452], [1.261, -7.551, -4.446], [-3.777, -2.518, -4.453], [1.262, -5.04, -4.447], [-1.264, -7.548, -4.447], [-1.261, -5.034, -4.446], [-2.518, -5.036, -3.561], [-2.518, -2.518, -3.561], [0.0, -7.553, -3.561], [0.0, -5.036, -3.561], [0.0, -2.518, -3.561], [0.0, 0.0, -3.561], [-2.518, -7.553, -3.561], [-2.518, -3.777, -2.67], [-2.518, -1.259, -2.67], [0.0, -6.294, -2.67], [0.0, -3.777, -2.67], [0.0, -1.259, -2.67], [-2.518, -8.812, -2.67], [-2.518, -6.294, -2.67], [-1.259, -6.294, -1.78], [-1.259, -3.777, -1.78], [-1.259, -1.259, -1.78], [1.259, -6.294, -1.78], [1.259, -3.777, -1.78], [-3.777, -3.777, -1.78], [-1.259, -8.812, -1.78], [-1.259, -5.036, -0.89], [-1.259, -2.518, -0.89], [1.259, -7.553, -0.89], [1.259, -5.036, -0.89], [-3.777, -5.036, -0.89], [-3.777, -2.518, -0.89], [-1.259, -7.553, -0.89], [0.0, -7.553, 0.0], [0.0, -5.036, 0.0], [0.0, -2.518, 0.0], [0.0, 0.0, 0.0], [-2.518, -7.553, 0.0], [-2.518, -5.036, 0.0], [-2.518, -2.518, 0.0], [0.0, -6.294, 0.89], [0.0, -3.777, 0.89], [0.0, -1.259, 0.89], [-2.518, -8.812, 0.89], [-2.518, -6.294, 0.89], [-2.518, -3.777, 0.89], [-2.518, -1.259, 0.89], [-1.259, -1.259, 1.78], [1.259, -6.294, 1.78], [1.259, -3.777, 1.78], [-3.777, -3.777, 1.78], [-1.259, -8.812, 1.78], [-1.259, -6.294, 1.78], [-1.259, -3.777, 1.78], [1.259, -7.553, 2.67], [1.259, -5.036, 2.67], [-3.777, -5.036, 2.67], [-3.777, -2.518, 2.67], [-1.259, -7.553, 2.67], [-1.259, -5.036, 2.67], [-1.259, -2.518, 2.67], [0.0, -2.518, 3.561], [0.0, 0.0, 3.561], [-2.518, -7.553, 3.561], [-2.518, -5.036, 3.561], [-2.518, -2.518, 3.561], [0.0, -7.553, 3.561], [0.0, -5.036, 3.561], [0.0, -3.778, 4.454], [-0.005, -1.257, 4.455], [-0.004, -6.295, 4.448], [-2.522, -8.811, 4.453], [-2.52, -3.778, 4.454], [-2.514, -6.299, 4.456], [-0.004, -8.811, 4.45], [1.26, -3.773, 5.344], [-1.251, -6.292, 5.347], [-1.26, -8.811, 5.34], [-1.259, -3.774, 5.345], [-1.266, -1.26, 5.345], [-3.78, -3.779, 5.343], [1.249, -6.297, 5.342], [-3.778, -5.038, 6.233], [-3.777, -2.513, 6.231], [1.245, -5.037, 6.234], [-1.257, -2.518, 6.238], [-1.257, -5.033, 6.238], [-1.259, -7.553, 6.234], [1.256, -7.555, 6.243], [-2.522, -7.553, 7.102], [-2.518, -5.032, 7.107], [0.0, -2.532, 7.12], [-2.516, -2.503, 7.12], [-2.519, -10.071, 7.116], [-0.007, -5.038, 7.15], [-0.001, -7.544, 7.148], [-2.532, -3.752, 7.996], [-2.524, -6.31, 7.992], [0.013, -1.292, 8.002], [-2.52, -8.788, 8.002], [-0.008, -3.774, 8.045], [-0.007, -6.289, 8.067], [-2.512, -1.259, 8.044], [-3.775, -3.78, 8.836], [-1.299, -3.791, 8.856], [-3.766, -6.273, 8.854], [-1.295, -6.285, 8.871], [-1.237, -1.264, 8.87], [-1.253, -8.829, 8.856], [1.273, -6.293, 8.882], [-4.989, -2.544, 10.124], [-2.584, -4.982, 10.181], [-1.206, -7.561, 10.401], [-1.122, -2.548, 10.455], [1.194, -4.978, 10.455], [0.025, -6.31, 12.193], [-3.173, -2.98, 12.284], [0.108, -3.359, 12.703], [-2.241, -8.062, 12.878], [-0.812, -0.608, 12.853], [-2.133, -5.151, 13.278], [-2.363, -1.807, 14.419], [-3.424, -6.435, 15.039], [0.164, -6.475, 14.985], [-4.579, -3.777, 15.327], [-1.015, -3.796, 15.307], [-2.011, -8.442, 15.704], [-2.407, -5.037, 16.979], [1.633, -7.165, 17.375], [-2.356, -2.149, 17.354], [0.456, -4.487, 17.698], [-0.994, -7.043, 17.643], [-4.573, -4.119, 18.263], [-2.283, -8.331, 19.405]]}}, {"contact_face": "(110)", "contact_strains_percent": [2.6, 1.2], "area_angstrom2": 31.7, "formula": "C100Ga14N10Sc8", "electron_barrier_eV": 3.51, "hole_barrier_eV": 1.79, "interface_energy_J_per_m2": 2.39, "rough_electron_barriers_at_the_semiconductors_upper_and_lower_faces_from_the_field_in_its_middle_eV": [3.81, 3.21], "k_mesh": [6, 6, 1], "largest_force_eV_per_angstrom": 0.205, "relaxation_settled": true, "thickest_mixed_layer_angstrom": 0.0, "contact_atoms": 22, "contact_atoms_over_3.6_angstrom_from_the_semiconductors": 14, "structure_from_the_learned_potential": {"lattice_angstrom": [[2.518, 5.035, 0.0], [-5.035, 2.518, 0.0], [2.305, -0.776, 32.341]], "species": ["Ga", "Ga", "Ga", "Sc", "Ga", "Sc", "N", "N", "N", "N", "N", "C", "C", "C", "C", "C", "C", "C", "C", "C", "C", "C", "C", "C", "C", "C", "C", "C", "C", "C", "C", "C", "C", "C", "C", "C", "C", "C", "C", "C", "C", "C", "C", "C", "C", "C", "C", "C", "C", "C", "C", "C", "C", "C", "C", "C", "C", "C", "C", "C", "C", "C", "C", "C", "C", "C", "C", "C", "C", "C", "C", "C", "C", "C", "C", "C", "C", "C", "C", "C", "C", "C", "C", "C", "C", "C", "C", "C", "C", "C", "C", "C", "C", "C", "C", "C", "C", "C", "C", "C", "C", "C", "C", "C", "C", "C", "C", "C", "C", "C", "C", "N", "N", "N", "N", "N", "Sc", "Ga", "Ga", "Sc", "Ga", "Ga", "Sc", "Ga", "Ga", "Sc", "Ga", "Ga", "Sc", "Ga", "Ga", "Sc"], "cartesian_positions_angstrom": [[-3.715, 3.36, -13.375], [0.441, 3.234, -13.368], [-2.611, 7.512, -11.471], [-1.836, 2.507, -11.382], [-0.16, 4.966, -11.449], [-3.667, 4.98, -10.943], [0.011, 1.247, -9.752], [-0.013, 3.784, -9.762], [-2.514, 1.29, -9.739], [-2.511, 6.282, -9.744], [-2.502, 3.746, -9.72], [-1.254, 1.246, -8.913], [-1.254, 6.295, -8.926], [-1.262, 3.772, -8.907], [-3.764, 3.746, -8.883], [1.267, 3.794, -8.891], [-1.246, 2.509, -8.008], [-1.266, 5.033, -8.016], [1.256, 5.041, -8.002], [1.255, 2.509, -7.991], [-3.773, 2.501, -7.993], [-2.506, 2.509, -7.117], [-0.006, 5.036, -7.127], [-2.517, 5.03, -7.116], [2.516, 5.031, -7.114], [-0.0, 2.514, -7.108], [0.002, 3.781, -6.226], [-2.512, 3.77, -6.228], [-2.523, 1.252, -6.226], [-2.521, 6.289, -6.23], [-0.001, 1.253, -6.219], [1.26, 3.772, -5.336], [-1.263, 1.255, -5.335], [-1.265, 6.293, -5.336], [-3.772, 3.774, -5.342], [-1.255, 3.776, -5.336], [1.26, 5.03, -4.447], [1.262, 2.512, -4.448], [-1.26, 2.516, -4.449], [-3.777, 2.518, -4.447], [-1.261, 5.035, -4.448], [0.0, 5.036, -3.561], [-2.518, 2.518, -3.561], [-2.518, 5.036, -3.561], [0.0, 0.0, -3.561], [0.0, 2.518, -3.561], [0.0, 6.294, -2.67], [-2.518, 3.777, -2.67], [-2.518, 6.294, -2.67], [0.0, 1.259, -2.67], [0.0, 3.777, -2.67], [1.259, 3.777, -1.78], [-1.259, 1.259, -1.78], [-1.259, 3.777, -1.78], [-1.259, 6.294, -1.78], [-3.777, 3.777, -1.78], [1.259, 5.036, -0.89], [-1.259, 2.518, -0.89], [-1.259, 5.036, -0.89], [-3.777, 2.518, -0.89], [1.259, 2.518, -0.89], [-2.518, 5.036, 0.0], [0.0, 0.0, 0.0], [0.0, 2.518, 0.0], [0.0, 5.036, 0.0], [-2.518, 2.518, 0.0], [-2.518, 6.294, 0.89], [0.0, 1.259, 0.89], [0.0, 3.777, 0.89], [-2.518, 1.259, 0.89], [-2.518, 3.777, 0.89], [-1.259, 3.777, 1.78], [-1.259, 6.294, 1.78], [-3.777, 3.777, 1.78], [1.259, 3.777, 1.78], [-1.259, 1.259, 1.78], [-1.259, 5.036, 2.67], [-3.777, 2.518, 2.67], [1.259, 2.518, 2.67], [1.259, 5.036, 2.67], [-1.259, 2.518, 2.67], [0.0, 2.518, 3.561], [0.0, 5.036, 3.561], [-2.518, 2.518, 3.561], [-2.518, 5.036, 3.561], [0.0, 0.0, 3.561], [-2.514, 1.26, 4.444], [-0.01, 1.256, 4.444], [-2.507, 3.773, 4.451], [-2.523, 6.299, 4.452], [0.003, 3.777, 4.453], [-1.25, 6.288, 5.326], [1.253, 3.779, 5.345], [-3.782, 3.766, 5.314], [-1.266, 1.257, 5.341], [-1.252, 3.782, 5.353], [1.254, 2.503, 6.2], [-3.766, 2.504, 6.21], [-1.25, 5.049, 6.233], [1.246, 5.06, 6.24], [-1.261, 2.499, 6.245], [-2.53, 5.025, 7.063], [2.514, 5.045, 7.085], [0.003, 2.502, 7.12], [-2.516, 2.517, 7.15], [-0.015, 5.054, 7.16], [-2.618, 6.264, 7.943], [0.218, 1.261, 7.947], [-2.453, 3.803, 8.008], [-0.004, 3.772, 8.019], [-0.184, 6.328, 8.135], [-3.655, 3.762, 8.782], [-1.506, 6.334, 8.772], [1.216, 3.806, 8.793], [-1.218, 3.752, 8.842], [-1.947, 1.291, 9.377], [-0.174, 0.324, 9.864], [-0.835, 5.242, 10.312], [1.05, 2.971, 10.701], [-1.99, 2.841, 10.726], [-2.039, 6.441, 12.195], [-0.02, 1.416, 12.443], [0.127, 4.764, 13.032], [-2.97, 4.735, 13.792], [-1.551, 2.582, 14.038], [-4.466, 2.337, 14.868], [0.663, 3.274, 15.617], [0.394, 5.838, 15.754], [-2.001, 4.149, 16.395], [0.191, 1.472, 17.365], [-1.054, 6.788, 17.602], [0.799, 4.462, 18.427]]}, "structure_relaxed_in_r2scan": {"lattice_angstrom": [[2.518, 5.035, 0.0], [-5.035, 2.518, 0.0], [2.523, -1.114, 32.226]], "species": ["Ga", "Ga", "Ga", "Sc", "Ga", "Sc", "N", "N", "N", "N", "N", "C", "C", "C", "C", "C", "C", "C", "C", "C", "C", "C", "C", "C", "C", "C", "C", "C", "C", "C", "C", "C", "C", "C", "C", "C", "C", "C", "C", "C", "C", "C", "C", "C", "C", "C", "C", "C", "C", "C", "C", "C", "C", "C", "C", "C", "C", "C", "C", "C", "C", "C", "C", "C", "C", "C", "C", "C", "C", "C", "C", "C", "C", "C", "C", "C", "C", "C", "C", "C", "C", "C", "C", "C", "C", "C", "C", "C", "C", "C", "C", "C", "C", "C", "C", "C", "C", "C", "C", "C", "C", "C", "C", "C", "C", "C", "C", "C", "C", "C", "C", "N", "N", "N", "N", "N", "Sc", "Ga", "Ga", "Sc", "Ga", "Ga", "Sc", "Ga", "Ga", "Sc", "Ga", "Ga", "Sc", "Ga", "Ga", "Sc"], "cartesian_positions_angstrom": [[-3.869, 3.335, -13.395], [0.133, 3.082, -13.375], [-2.616, 7.585, -11.363], [-2.004, 2.457, -11.422], [-0.164, 4.905, -11.466], [-3.69, 5.013, -10.953], [0.016, 1.266, -9.74], [-0.012, 3.783, -9.763], [-2.518, 1.275, -9.75], [-2.523, 6.287, -9.744], [-2.519, 3.754, -9.741], [-1.262, 1.264, -8.913], [-1.255, 6.286, -8.925], [-1.265, 3.781, -8.922], [-3.77, 3.744, -8.878], [1.26, 3.806, -8.89], [-1.26, 2.523, -8.016], [-1.259, 5.034, -8.019], [1.26, 5.047, -8.008], [1.259, 2.519, -8.002], [-3.778, 2.502, -8.001], [-2.518, 2.514, -7.119], [0.001, 5.043, -7.125], [-2.515, 5.037, -7.123], [2.516, 5.036, -7.115], [-0.002, 2.519, -7.123], [-0.003, 3.78, -6.235], [-2.517, 3.778, -6.231], [-2.516, 1.259, -6.228], [-2.516, 6.294, -6.229], [-0.001, 1.261, -6.226], [1.257, 3.777, -5.345], [-1.26, 1.256, -5.336], [-1.257, 6.296, -5.34], [-3.776, 3.778, -5.341], [-1.258, 3.778, -5.342], [1.258, 5.031, -4.45], [1.258, 2.52, -4.451], [-1.259, 2.519, -4.451], [-3.776, 2.52, -4.45], [-1.258, 5.036, -4.451], [0.0, 5.036, -3.561], [-2.518, 2.518, -3.561], [-2.518, 5.036, -3.561], [0.0, 0.0, -3.561], [0.0, 2.518, -3.561], [0.0, 6.294, -2.67], [-2.518, 3.777, -2.67], [-2.518, 6.294, -2.67], [0.0, 1.259, -2.67], [0.0, 3.777, -2.67], [1.259, 3.777, -1.78], [-1.259, 1.259, -1.78], [-1.259, 3.777, -1.78], [-1.259, 6.294, -1.78], [-3.777, 3.777, -1.78], [1.259, 5.036, -0.89], [-1.259, 2.518, -0.89], [-1.259, 5.036, -0.89], [-3.777, 2.518, -0.89], [1.259, 2.518, -0.89], [-2.518, 5.036, 0.0], [0.0, 0.0, 0.0], [0.0, 2.518, 0.0], [0.0, 5.036, 0.0], [-2.518, 2.518, 0.0], [-2.518, 6.294, 0.89], [0.0, 1.259, 0.89], [0.0, 3.777, 0.89], [-2.518, 1.259, 0.89], [-2.518, 3.777, 0.89], [-1.259, 3.777, 1.78], [-1.259, 6.294, 1.78], [-3.777, 3.777, 1.78], [1.259, 3.777, 1.78], [-1.259, 1.259, 1.78], [-1.259, 5.036, 2.67], [-3.777, 2.518, 2.67], [1.259, 2.518, 2.67], [1.259, 5.036, 2.67], [-1.259, 2.518, 2.67], [0.0, 2.518, 3.561], [0.0, 5.036, 3.561], [-2.518, 2.518, 3.561], [-2.518, 5.036, 3.561], [0.0, 0.0, 3.561], [-2.519, 1.261, 4.447], [-0.007, 1.256, 4.448], [-2.517, 3.774, 4.452], [-2.519, 6.301, 4.451], [-0.003, 3.775, 4.455], [-1.253, 6.293, 5.333], [1.255, 3.788, 5.342], [-3.783, 3.774, 5.327], [-1.269, 1.26, 5.342], [-1.258, 3.769, 5.353], [1.259, 2.515, 6.205], [-3.772, 2.513, 6.222], [-1.264, 5.039, 6.226], [1.24, 5.069, 6.251], [-1.255, 2.494, 6.26], [-2.531, 5.018, 7.075], [2.516, 5.044, 7.093], [0.019, 2.494, 7.131], [-2.517, 2.51, 7.156], [-0.035, 5.056, 7.158], [-2.607, 6.256, 7.934], [0.214, 1.26, 7.973], [-2.456, 3.795, 8.023], [-0.013, 3.779, 8.018], [-0.18, 6.328, 8.126], [-3.658, 3.783, 8.827], [-1.495, 6.325, 8.779], [1.22, 3.816, 8.779], [-1.23, 3.748, 8.86], [-1.916, 1.255, 9.36], [-0.215, 0.257, 9.865], [-0.811, 5.244, 10.32], [1.082, 2.813, 10.56], [-1.982, 2.828, 10.694], [-2.107, 6.306, 12.182], [0.12, 1.302, 12.385], [0.184, 4.6, 12.96], [-2.886, 4.505, 13.712], [-1.422, 2.401, 14.0], [-4.383, 2.134, 14.856], [0.714, 3.055, 15.499], [0.575, 5.655, 15.693], [-1.886, 3.988, 16.281], [0.407, 1.241, 17.302], [-1.001, 6.456, 17.554], [0.958, 4.172, 18.236]]}}], "notes_on_the_results": {"notes": ["the search could add or remove atoms at the chemical potentials given, as if from a reservoir, and the interface energy includes what that gained; had the two crystals been their only source, with pure elements left over, the same cells would give 2.40 J/m², or less if those elements reacted in turn"]}, "run_times": ["structure search with the learned potential PET-MAD, 2 runs (132 to 174 atoms): 983 to 1,187 s each on 16 vCPUs (AMD EPYC, Intel Xeon).", "r²SCAN relaxation in our DFT code, 2 runs (132 to 174 atoms): 173 to 714 s each on 16 vCPUs (Intel Xeon).", "r²SCAN single point in our DFT code, 2 runs (132 to 174 atoms): 423 to 921 s each on 16 vCPUs (Intel Xeon)."]}